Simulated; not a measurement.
{"formula": "V5Se4", "space_group": "C2/m", "property": "electron–phonon coupling and superconductivity", "method": {"name": "An attempt at harmonic phonons and their coupling to the electrons by linear response in r²SCAN, without spin–orbit coupling, and then at the isotropic Eliashberg equations, with an assumed μ* of 0.13, the conventional value (arXiv:cond-mat/9604124), which we take at the phonons' root mean square energy", "program": "dft", "known_error": "In our tests on 39 superconductors it gave 0.3 to 5.5 times the measured transition temperature, and typically 1.3 times, on 20 its λ was typically 1.5 times the value inferred from experiment, and a few metals that hardly superconduct, or don't, got transitions of up to 12 K."}, "notes": ["In our test, V and two compounds of Ni got three to five times their measured transitions, and other crystals that are rich in V, Cr or Ni may too.", "The remaining notes are on the crystal's structure and ground state.", "r²SCAN can give a metal moments that are too large, or that the real one lacks, and can choose the wrong order.", "r²SCAN's large moments on V made several metals' volumes over 5% too large in our tests."], "caution": "The crystal's structure or ground state is in some doubt; see the notes after the results.", "structure": {"cell": {"a": 12.832, "b": 3.817, "c": 9.035, "beta": 131.63}, "sites": [["V", "2a", 0, 0, 0], ["V", "4i", 0.3078, 0, 0.6912], ["V", "4i", 0.4053, 0, 0.0727], ["Se", "4i", 0.0652, 0, 0.339], ["Se", "4i", 0.2628, 0, 0.1903]], "relaxed_in": "r²SCAN", "starting_structure": "a calculated one from the Materials Project"}, "values": {"electron_phonon_coupling_lambda": null, "superconducting_temperature_K": null}, "ground_state": {"method": "r²SCAN", "program": "dft", "energy_above_hull_meV_per_atom": 63, "magnetic_order": "antiferromagnetic"}, "notes_on_the_results": {"notes": ["No value is given. The ground state has moments, which a run in PBEsol didn't keep, and this calculation is of the crystal without them.", "It is a semimetal or a poor metal, with a plasma energy of 1.2 eV in r²SCAN, whose few carriers depend too much on the functional and the mesh. The run for the linear response has 17.7 times as many states at the Fermi level as the ground state's, so its coupling could be that of another state. Relaxed again, its volume is 7.5% smaller, its cell's proportions change by 8%, its atoms move by up to 0.26 Å and its space group becomes I4/m. The run's numbers follow all the same. They may be far off.", "The DFT code relaxed the crystal again in r²SCAN, where its volume is 7.5% smaller, its cell's proportions change by 8%, its atoms move by up to 0.26 Å and its space group becomes I4/m. Linear response gave its harmonic phonons and their coupling to the electrons, on a mesh that stands for a supercell 11 Å wide. The electrons' smearing of 0.4 eV, with which the phonons were calculated, can hide a weak charge-density wave. For the sums over the Fermi surface, the phonons and their coupling were interpolated onto a much denser mesh.", "Coupling: λ = 1.02, with 0.42 states per eV per atom at r²SCAN's Fermi level. The phonons that couple have a logarithmic mean of 10.3 meV and a root mean square of 13.8 meV, so λ⟨ω²⟩ = 195 meV². That product goes inversely as the mass of the atoms that move, so it weighs light atoms most, and compares the strength of scattering only between crystals of like masses. The highest phonon is 46.0 meV.", "Phonons under 8.8 meV give half of λ. By wavevector, the 19% of the zone that couples most strongly gives half. The three lowest of the 27 branches give 69%. By the atoms that move, V gives 0.57 and Se gives 0.45.", "Transition: the isotropic Eliashberg equations give 7.1 K with an assumed repulsion of μ* = 0.13 at the phonons' root mean square energy, 8.5 K with 0.10 and 5.8 K with 0.16. McMillan's formula gives 7.4 K, and Allen and Dynes's 7.8 K.", "The anisotropic equations, which let the gap vary over the Fermi surface as it can in a clean crystal, and follow the density of states away from the Fermi level, give 6.6 K. At a quarter of that temperature, the middle 90% of the states at the Fermi level have gaps of 0.91 to 1.22 meV, a spread of 29% of their mean.", "The coupling makes the electrons 1 + λ = 2.02 times as heavy, and with that their heat capacity over the temperature is γ = 17.86 mJ/(mol K²) per formula unit. The bands alone give a plasma energy of E = 1.2 eV and a Fermi speed of v = 0.16 × 10⁶ m/s, in the mean over directions. Without defects, the London penetration depth is then ħc√(1 + λ)/E = 226 nm. Mitrović's fit gives a superconducting gap of Δ = 1.18 meV for the isotropic transition, and so a coherence length of ħv/(πΔ(1 + λ)) = 13.6 nm.", "With an eighth of the points on the mesh for the Fermi surface, λ comes out 8% lower, and the transition 1.1 K lower. That is usually mostly the coarser mesh's own error, and no error bar. The density of states on the mesh for the Fermi surface is 4% below the converged one, so λ is probably about as much too low. The figure that is given for the states at the Fermi level is the converged one, and not the mesh's. The phonons' own mesh wasn't refined. At q = (0, 0.5, 0.5), q = (0.5, 0, 0.5), q = (0.5, 0.5, 0), q = (0.5, 1, 0.5) and q = (1, 0, 0) in the reciprocal axes of the cell that it relaxes to, in another space group, where a distortion would double the primitive cell, the phonons are merely interpolated, so an instability there could be missed. Plainly interpolated, some phonons would be imaginary, and only their correction on a finer mesh of k-points makes them real, so λ is rougher than usual.", "The remaining notes are on the crystal's structure and ground state.", "The crystal's relaxation began in space group I4/m with 9 atoms in the primitive cell, and didn't keep that symmetry.", "The ground state's bands, in r²SCAN, touch or overlap only slightly, and that functional can close a real gap."]}, "run_times": {"this_property": ["r²SCAN single point (9 atoms, 72 k-points): 10 s on 4 vCPUs (AMD EPYC).", "r²SCAN relaxation, 3 runs (9 atoms): from 9 s (300 k-points, 2 steps) to 17 s (648 k-points, 3 steps) on 16 vCPUs (AMD EPYC), summing to 43 s.", "r²SCAN DFPT electron–phonon coupling with its ground state, Boltzmann resistivity and Eliashberg equations (9 atoms, 324 k-points, 12-point q-mesh, 6,144-point fine k- and q-mesh): 4.7 h on 60 vCPUs (Intel Xeon).", "Together these used 280 vCPU-hours."]}}